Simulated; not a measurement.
{"formula": "RhNpRuO6", "space_group": "P-31c", "property": "a calculation that gave no result", "of": {"calculation": "a calculation of field gradients", "settings": {"element": "O", "spin_orbit": false}}, "method": {"name": "a calculation of field gradients, for the crystal as relaxed in r²SCAN+U (U = 1 eV on Np)", "program": "dft"}, "notes": ["The remaining notes are on the crystal's structure and ground state.", "The ground state's moments on neptunium are the spins alone, without the orbital moments that spin–orbit coupling brings. The real moments on neptunium, and their order, may be quite different, or they may vanish.", "r²SCAN+U can choose the wrong magnetic order, or give one to a crystal that really has none."], "caution": "The crystal's structure or ground state is in some doubt; see the notes after the results.", "structure": {"cell": {"a": 5.138, "c": 8.995}, "sites": [["Rh", "2c", "1/3", "2/3", 0.25], ["Np", "2d", "2/3", "1/3", 0.25], ["Ru", "2b", 0, 0, 0], ["O", "12i", 0.009, 0.331, 0.1242]], "relaxed_in": "r²SCAN+U (U = 1 eV on Np)", "starting_structure": "a calculated one from the Alexandria database"}, "ground_state": {"method": "r²SCAN+U", "program": "dft", "energy_above_hull_meV_per_atom": 148, "magnetic_order": "ferrimagnetic"}, "notes_on_the_results": {"notes": ["The electrons settled in another state when they were calculated again.", "The remaining notes are on the crystal's structure and ground state.", "The crystal has moments on Ru, which has no U, and in our tests on such compounds so narrow a gap in r²SCAN+U was typically a seventh of HSE06's.", "The ground state leaves out spin–orbit coupling, which is strong on Ru, and can change or remove the moments, and with them the order and any gap."]}, "run_times": {"this_calculation": ["r²SCAN+U single point with electric field gradients, 3 runs (18 atoms, 600 k-points, spin-polarised): 74 s to 1.8 min each on 16 vCPUs (Intel Xeon), summing to 4.5 min."]}}